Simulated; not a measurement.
{"fragment": "chd", "formula": "C6H8", "covered_by": "PhMe*, 2 in the cell, or 1.1 a nm²", "abbreviations": {"PhMe": "toluene, C7H8", "chd": "1,3-cyclohexadiene, C6H8"}, "face": "Mo(110)", "about": "Part of a network of reactions for the thermal atomic layer deposition of Mo on itself. The slab was cut from the crystal at rev-vdW-DF2's lattice (a = 3.149 Å), and is 6.7 Å thick, with its lowest 50% of atoms held. In rev-vdW-DF2's tests of this slab with Cl, CO and an adatom, a finer k-mesh than the energies' moved an energy of adsorption by up to 0.03 eV (1.5%), a wider cell (where the site was the same) by 0.02 eV (0.8%), and more held layers by 0.02 eV (0.9%), where the percentages are of those energies' mean size. ", "method": "Plane-wave PAW DFT in our DFT code. rev-vdW-DF2 made the structures and vibrations, from starts that learned potentials proposed, and r²SCAN+rVV10, optB88-vdW and RPBE are single points on those structures. optB88-vdW is close kin to rev-vdW-DF2, so their agreement shows little. RPBE has no dispersion, so it binds large fragments too weakly, to the slab and to each other. A star marks what is adsorbed. Energies are electronic, with no zero-point energy unless they say so. PET-MAD ran with D3 dispersion. The slab is Mo100, with its lowest 50 atoms held, in a cell of 1.75 nm² by 25 Å, with a dipole correction. Its k-mesh is 2×2 shifted for structures and 3×3 for energies, which are extrapolated from a Gaussian smearing of 0.2 eV. Each energy had a search for lower electronic states. rev-vdW-DF2's also tested for a magnet, and the other methods have spin only where it found one. In a bond or a structure the slab's atoms are marked (s) and the layer's (l), and z is from the slab's highest atom under the layer alone. Atoms count as bonded within 1.22 times the sum of their covalent radii plus 0.1 Å, and hollows of different stacking aren't told apart. Wavenumbers are with the slab held still, so by the reduced mass the stretch of a bond to one of its atoms is too low, by up to about half where that atom is much the lighter. The layer is held still too, so the stretch of a heavy atom's bond to one of its light atoms can be several times too low. The layer's copies are spectators, and whatever the equation names is added to them. Every structure has that same count, which stay whole on the slab but are arranged anew, and its energy is taken against the layer alone, as its own search arranged it, which needn't be the lowest way. What is added can squeeze the spectators into the rest of a small cell, which can cost more than on a wide face at this coverage. Only a metal atom that is added, bare or in a complex, may bond to spectators, and not if one of its ligands is their like. Any other bond to one counts as another species, and so as another step. Whether such a layer would form, or last at a process's temperature, isn't tested here.", "the_layer_alone_in_rev-vdW-DF2": {"copies_by_their_bonds": {"C to 1 Mo (×3); C to 2 Mo (×2); C to 3 Mo": 2}}, "known_errors": ["Against 9 binding energies of H, O and small molecules on Ru, Rh and Ir, derived from measurements, the mean absolute error was 0.33 eV (29% of the mean size) in rev-vdW-DF2, 0.49 (43%) in r²SCAN+rVV10, 0.33 (29%) in optB88-vdW and 0.29 (25%) in RPBE. In rev-vdW-DF2, all of them were too strong. RPBE's error is mostly that of NH₃ and two alkanes, which it binds too weakly or not at all. In rev-vdW-DF2, 7 differences between them of over 0.2 eV (0.61 on average) were 25% off, and 100% had the right sign. So rev-vdW-DF2 missed our pass mark (0.2 eV and 25%, with differences under 50% off and 85% right in sign). Trends between faces are barely tested. No measured case had a halogen, a precursor or a large ligand, or was on Mo or a compound.", "That check is of clean faces. Among spectators only two values were checked, water's binding among O on Ru and CO's barrier to burning among O on Rh (with 0.44 of a layer, against the measured 0.5), and the mean absolute error was 0.18 eV (20% of the mean size) in rev-vdW-DF2, 0.33 (37%) in r²SCAN+rVV10, 0.18 (21%) in optB88-vdW and 0.27 (30%) in RPBE. These are too few for a pass.", "A lower arrangement may exist. A fragment that is no step's reactant has seldom had such a start.", "Of 161 random states and tops on covered faces, a search twice as long from another seed found one lower by over 0.1 eV for 29 (18%), by 1.12 eV at most, and only a higher one for 25. It found one for 1 of the 2 that had none.", "In 14 random cases with no spin in the narrower cells, VASP's r²SCAN+rVV10 gave the saddles' heights over their two ends within 0.008 eV of this program's on average (1.0% of their mean size), and 0.04 eV at worst."], "search": "The learned potential PET-MAD relaxed 73 starts, and then 32 changes to the lowest. Some were set aside, as it broke up (3 starts). Another learned potential relaxed the lowest again. DFT relaxed 4 of the proposed structures.", "reaction": "chd(g) → chd*", "its_energy_eV": {"covered": {"rev-vdW-DF2": -2.54, "r²SCAN+rVV10": -2.88, "optB88-vdW": -2.36, "RPBE": -0.71, "range": "2.17 eV, 102% of their mean size (0.52 eV without RPBE)", "signs": "agree"}, "clean": {"rev-vdW-DF2": -2.67, "r²SCAN+rVV10": -3.04, "optB88-vdW": -2.45, "RPBE": -1.0}}, "rise_from_the_clean_face_eV": {"rev-vdW-DF2": 0.13, "r²SCAN+rVV10": 0.17, "optB88-vdW": 0.09, "RPBE": 0.29, "range": "0.20 eV, 118% of their mean size (0.08 eV without RPBE)", "signs": "agree"}, "in_rev-vdW-DF2": {"bonded": "C to 2 Mo (×2); C to 1 Mo (×2); H to 1 Mo (×2); C to 3 Mo", "bonded_on_the_clean_face": "C to 2 Mo (×2); C to 1 Mo (×2); H to 1 Mo (×2); C to 3 Mo", "bonds_to_the_slab_Å": {"C1–Mo(s)": [2.22, 2.59], "C3–Mo(s)": [2.18], "C5–Mo(s)": [2.37, 2.64], "C10–Mo(s)": [2.69], "H12–Mo(s)": [2.1], "C13–Mo(s)": [2.46, 2.48, 2.55], "H14–Mo(s)": [2.13]}, "own_bonds_Å": {"C1–C3": 1.45, "C3–C5": 1.47, "C5–C7": 1.54, "C7–C10": 1.53, "C10–H12": 1.14, "C1–C13": 1.48, "C10–C13": 1.53}, "bader_charge_e": -1.05, "bader_charges_e": {"C1": -0.25, "C3": -0.21, "C5": -0.28, "C7": 0.05, "C10": 0.01, "C13": -0.32}, "work_function_eV": {"the_layer_alone": 3.99, "with_it": 3.65}, "wavenumbers_cm-1": "86 111 160 196 238 306 318 421 489 509 586 705 738 783 796 812 864 905 926 978 1007 1017 1059 1102 1148 1172 1204 1208 1269 1280 1316 1329 1421 1502 2435 2578 2780 2888 2905 2913 2927 2946", "to_the_nearest_spectators_Å": ["H14–H(l) 2.20", "H8–H(l) 2.59"], "structure_Å": "C1 0.00 0.00 1.88; H2 -1.08 0.14 2.12; C3 0.93 1.10 2.02; H4 0.58 2.09 2.36; C5 2.34 0.67 2.03; H6 3.04 1.50 2.23; C7 2.62 -0.54 2.92; H8 3.70 -0.80 2.89; H9 2.38 -0.27 3.97; C10 1.79 -1.77 2.52; H11 1.52 -2.38 3.39; H12 2.47 -2.48 1.94; C13 0.54 -1.37 1.74; H14 -0.31 -2.10 1.91; Mo(s) -1.63 0.32 -0.11; Mo(s) 1.16 0.29 0.01; Mo(s) 3.86 0.22 -0.09; Mo(s) 2.02 -2.33 -0.10; Mo(s) -0.69 -2.30 -0.18; H(l) 0.02 -4.15 2.63; H(l) 4.91 -3.09 2.86"}, "notes": ["Some of the clean face's values are from a cell of another width."], "run_times": ["a search for a fragment's layers with the learned potential PET-MAD (175 atoms): 1,630 s on 16 vCPUs (AMD EPYC).", "anneals by molecular dynamics, and relaxations with a learned potential, and not DFT (130 atoms): 56 s on one shared H100.", "relaxations with a learned potential, and not DFT, 2 runs (130 to 144 atoms): 2 s each on one shared H100.", "rev-vdW-DF2 relaxation of a slab in our DFT code, 8 runs (130 to 144 atoms): 280 to 840 s each on 16 vCPUs (AMD EPYC, Intel Xeon).", "rev-vdW-DF2 single point on a slab in our DFT code, with a search for lower electronic states, 4 runs (130 to 144 atoms): 67 to 1,385 s each on 16 vCPUs (AMD EPYC, Intel Xeon).", "a search for a fragment's poses with the learned potential PET-MAD (114 atoms): 567 s on 16 vCPUs (AMD EPYC).", "a search for a fragment's poses among spectators with the learned potential PET-MAD (144 atoms): 514 s on 16 vCPUs (AMD EPYC).", "r²SCAN+rVV10 single point on a slab in our DFT code, with a search for lower electronic states, 2 runs (130 to 144 atoms): 367 to 821 s each on 16 vCPUs (AMD EPYC, Intel Xeon).", "optB88-vdW single point on a slab in our DFT code, with a search for lower electronic states, 2 runs (130 to 144 atoms): 108 to 383 s each on 16 vCPUs (AMD EPYC, Intel Xeon).", "RPBE single point on a slab in our DFT code, with a search for lower electronic states, 2 runs (130 to 144 atoms): 89 to 120 s each on 16 vCPUs (AMD EPYC, Intel Xeon).", "rev-vdW-DF2 force constants of an adsorbate by finite differences in our DFT code, 3 runs (144 atoms): 1,055 to 3,434 s each on 16 vCPUs (AMD EPYC, Intel Xeon)."]}